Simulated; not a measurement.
{"formula": "BaIrPdGe2", "space_group": "I-4m2", "property": "orbital make-up of the electronic states", "method": {"name": "r²SCAN, with Löwdin's projections of the states", "program": "our DFT code", "known_error": "In our tests on 61 crystals, our DFT code and VASP agreed within 0.05 eV on a centre and 1 point on a share nine times in ten, but another choice of orbitals often changes a share by 10 to 60% of itself, and typically moves a centre by 0.1 eV, or by 0.3 for an early metal's d and 0.7 for a metal's p."}, "notes": ["Our DFT code projects the states on free atoms' orbitals, made orthogonal by Löwdin's method, and our own script averages over energy, so counts and shares are approximate.", "A shell's centre is the mean energy of the middle 80% of its filled states, over all its element's atoms, and its marks are the means around their 10% and 90% points. Its count includes its share of the bonds, so a formally empty shell has one too.", "Energies are from the Fermi level, and states are counted down to −12 eV, or −17 for Ba 5p, Ge 4s and Ge 4p. A shell may have gaps between its marks, so its centre is a mean and needn't be a level. Weight in a distant band can pull a mark far out, and the centre too.", "Densities of states are of both spins, and are converged to about 5%, except beside narrow peaks and in dips. Those at the Fermi level are averaged over about 0.1 eV, so beside a steep edge they take in its tail.", "The rest of the states lies in shells that aren't named, such as most elements' outer s, or in no orbital, as between the atoms. Most metals' empty p shells aren't projected on, so their neighbours' counts and shares take in part of that weight.", "The empty d shell of Ba is projected on for the shares, and not for the counts.", "The d shell of Ba is wide enough to take in part of the neighbours' states, so its weight at the Fermi level can be too high.", "These states are calculated without spin–orbit coupling, which would split Ba 5p and Ir 5d."], "structure": {"cell": {"a": 4.137, "c": 12.901}, "sites": [["Ba", "2a", 0, 0, 0], ["Ir", "2c", 0, 0.5, 0.25], ["Pd", "2d", 0, 0.5, 0.75], ["Ge", "4e", 0, 0, 0.3544]], "relaxed_in": "r²SCAN", "starting_structure": "a calculated one from the Alexandria database"}, "values": {"filled_shells": {"Ba 5p": {"electrons_per_atom": 6.0, "centre_eV": -14.18, "lower_mark_eV": -14.5, "upper_mark_eV": -13.6}, "Ir 5d": {"electrons_per_atom": 8.1, "centre_eV": -3.22, "lower_mark_eV": -5.6, "upper_mark_eV": -1.5}, "Pd 4d": {"electrons_per_atom": 9.2, "centre_eV": -4.1, "lower_mark_eV": -5.8, "upper_mark_eV": -2.4}, "Ge 4s": {"electrons_per_atom": 1.6, "centre_eV": -8.97, "lower_mark_eV": -10.5, "upper_mark_eV": -2.9}, "Ge 4p": {"electrons_per_atom": 3.1, "centre_eV": -3.46, "lower_mark_eV": -6.1, "upper_mark_eV": -0.9}}, "states_at_the_fermi_level_per_eV_per_atom": 0.48, "mean_states_per_eV_per_atom_in_ranges_from_the_fermi_level": {"−1.5 to 0 eV": 0.32, "−0.3 to 0 eV": 0.35, "0 to 0.3 eV": 0.68, "0 to 1.5 eV": 0.63}, "shares_at_the_fermi_level_percent": {"Ge 4p": 31, "Ir 5d": 23, "Ba 5d": 21, "Pd 4d": 12, "Ge 4s": 3, "the rest": 10}, "states_at_the_fermi_level_per_eV_per_atom_of_its_element": {"Ba 5d": 0.49, "Ir 5d": 0.56, "Pd 4d": 0.29, "Ge 4s": 0.032, "Ge 4p": 0.37}}, "ground_state": {"method": "r²SCAN", "program": "our DFT code", "energy_above_hull_meV_per_atom": 47, "magnetic_order": "none"}, "notes_on_the_results": {"notes": ["Within 1.5 eV of the Fermi level the density of states, per eV and atom and averaged over about 0.1 eV, is highest (0.78) at +0.25 eV. Within 1.5 eV of the Fermi level it is lowest (0.24) at −0.60 eV."]}, "run_times": {"this_property": ["Our DFT code, r²SCAN single point with density of states, 2 runs (5 atoms, 9×9×9 k-mesh, 17×17×17 k-mesh for the density of states): 14 to 26 s each on 16 vCPUs (AMD EPYC).", "Of these, the runs added for the analysis of the shells (methods run: r²SCAN) used 3.7 vCPU-minutes.", "Of these, the runs added for the analysis of the Fermi level (methods run: r²SCAN) used 6.9 vCPU-minutes.", "A calculation may also rest on runs that weren't added for it."]}}